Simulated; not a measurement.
{"formula": "Y2MnNi4Ge3", "space_group": "P-4m2", "property": "altermagnetism and spin splitting", "method": {"name": "r²SCAN", "program": "dft", "known_error": "Its classing of a given order agreed with a second analysis for all 137 antiferromagnets in our tests, so it is as sure as the calculated order and structure."}, "notes": ["In the calculated order, spins are opposed in all of the Mn–Mn pairs at 4.02 Å and in none at 5.68 Å. The real crystal's pattern can be another.", "The remaining notes are on the crystal's structure and ground state.", "r²SCAN can give a metal moments that are too large, or that the real one lacks, and can choose the wrong order."], "caution": "The crystal's structure or ground state is in some doubt; see the notes after the results.", "values": {"is_altermagnet": false, "largest_spin_moment_within_a_sphere_μB": 3.58}, "structure": {"cell": {"a": 4.019, "c": 9.775}, "sites": [["Y", "2g", 0, 0.5, 0.256], ["Mn", "1a", 0, 0, 0], ["Ni", "1c", 0.5, 0.5, 0.5], ["Ni", "1d", 0, 0, 0.5], ["Ni", "2g", 0, 0.5, 0.8676], ["Ge", "1b", 0.5, 0.5, 0], ["Ge", "2g", 0, 0.5, 0.6298]], "relaxed_in": "r²SCAN", "starting_structure": "a calculated one from the Alexandria database"}, "ground_state": {"method": "r²SCAN", "program": "dft", "energy_above_hull_meV_per_atom": 26, "magnetic_order": "antiferromagnetic"}, "notes_on_the_results": {"notes": ["It isn't an altermagnet, since a translation takes one spin's atoms to the other's, which makes the two spins' bands the same at every k-point. None of the orders that were searched is one.", "The remaining notes are on the crystal's structure and ground state.", "Against the structure on which the magnetic orders were first compared, the lowest one's relaxation strains the crystal by up to 2.5% and shifts atoms by up to 0.05 Å."]}}